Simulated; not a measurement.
{"material": "W(110) on GaPO₄(01−12) (berlinite structure)", "family": "metal films on oxides and halides", "design": {"metal": "W(110)", "substrate": "GaPO4(01-12)"}, "interface": "W(110) on GaPO₄(01−12) (berlinite structure)", "metal_structure": "bcc", "model": "A clean film on a clean face, at 0 K. It is strained to a common cell with at least six of its atoms to a layer, and never to a smaller one or a multiple of that, even where the two lattices match, so it usually meets the face at many different sites. The work of adhesion is the work to part them, or twice the metal's surface energy if that is less. The contact angle follows from it by the Young–Dupré equation.", "method": "r²SCAN+rVV10 with PAW at 450 eV, in the DFT code. The learned potential PET-MAD searched for the face's reconstruction and the film's placing, and DFT relaxed the lowest that it found, with the ceramic's lower half held and the film's outer layers rigid. There is no dipole correction. Each material's crystal and surface energy, and an insulator's band edges, were calculated once beforehand, and aren't among this design's timed runs.", "check_against_measurements": {"summary": "The work of adhesion was compared with published wetting, mostly read at second hand (Harding 1970, Ogino 1973, Li 1992, Gladkikh 2015, and others). Nearly all is of liquid drops, whose works were divided by 0.78, the median ratio of the liquids' measured tensions to the calculated surface energies. On 46 pairs, changes were 0.73 J/m² off, against 0.84 for predicting none, but changes of substrate alone were no better than predicting none, and Fe, Co and Ni on silica came out about 1 J/m² too low. So the least change is supported only for a change of metal. A single contact angle, fitted to all pairs, does better, at 0.60. Pairs that reacted in the laboratory were left out, though some are allowed here, such as Ti on MgO. The angle was not scored, and the height and the barrier are unchecked. Three pairs that were found later, on Y₂O₃ and BaTiO₃, were missed by 0.4 to 0.6 J/m², and leave those figures nearly as they are. Only 16 of the listed crystals were compared, so the rest are unchecked, as are films of Sb, Bi and compounds.", "properties": {"work of adhesion": {"bar": "missed, with an error in a change of 0.73 J/m² where at most 0.45 was allowed, and 73% of signs right where 80% were needed", "least_change_taken_as_resolved": "0.8 J/m²"}}, "failed": {"a work of adhesion's change between two substrates": "an error in a change of 0.68 J/m², against a bar of 0.45 and 0.60 for predicting no change"}}, "known_limit": "The work to part is the strained film's, while the metal's surface energy is the unstrained one. The contact angle, the cap on the work of adhesion and any interface energy therefore mix the two, and may be biased where the strain changes the film's area by over 5%, as it does in this cell. The size of that bias wasn't calculated.", "work_of_adhesion_J_per_m2": 1.82, "work_to_part_J_per_m2": 1.82, "work_to_part_before_sides_relax_J_per_m2": 3.66, "work_to_part_by_PET_MAD_J_per_m2": 1.27, "given_back_as_sides_relax_J_per_m2": {"film": 0.13, "ceramic": 1.7}, "contact_angle_degrees": 122, "metal_surface_energy_J_per_m2": 3.91, "ceramic_surface_energy_mean_of_both_faces_J_per_m2": 1.03, "first_layer_above_highest_ceramic_atom_angstrom": 1.31, "first_layer_to_nearest_ceramic_atom": {"W–O": {"least_angstrom": 1.99, "mean_angstrom": 2.51, "film_atoms": 18, "film_atoms_near_the_least": 9, "near_means_within_angstrom": 0.35}, "W–Ga": {"least_angstrom": 2.63, "mean_angstrom": 3.34, "film_atoms": 18, "film_atoms_near_the_least": 6, "near_means_within_angstrom": 0.35}, "W–P": {"least_angstrom": 3.24, "mean_angstrom": 3.63, "film_atoms": 18, "film_atoms_near_the_least": 10, "near_means_within_angstrom": 0.35}}, "in_the_top_angstrom_of_a_cell_of_the_bare_face": "5 O", "area_angstrom2": 134.3, "film_principal_strains": [0.0332, 0.0217], "angle_as_laid_between_film_shortest_in_plane_bond_and_face_shortest_repeat_degrees": 16.0, "k_mesh": [3, 2, 1], "electron_barrier_with_HSE06_edges_eV": 2.57, "ceramic_HSE06_gap_on_its_mesh_eV": 6.73, "barrier_range_over_the_middle_atoms_eV": 1.25, "barrier_definition": "The bulk's HSE06 conduction edge, lined up on the electrostatic potential at the slab's middle atoms, less the slab's r²SCAN+rVV10 Fermi level. The range is the span of those atoms' line-ups. That span is between single sites of a thin, relaxed slab, and isn't the mean's error. In 173 test designs the innermost atoms alone moved the mean by at most about 0.25 eV.", "bulk_HSE06_and_r2SCAN_edges_seconds_on_16_CPUs": 39, "crystals": ["GaPO₄ is indexed in P3121, with a = 4.845 Å, c = 11.027 Å, as DFT relaxed it. It started from the Crystallography Open Database's entry 1518035, which PET-MAD relaxed first."], "structure_relaxed_by_PET_MAD": {"cell_angstrom": [[9.69, 0.0, 0.0], [0.0, 13.857, 0.0], [0.0, 0.0, 28.303]], "elements": ["O", "O", "O", "O", "O", "O", "O", "O", "Ga", "Ga", "P", "P", "O", "O", "O", "O", "Ga", "Ga", "P", "P", "O", "O", "O", "O", "P", "P", "Ga", "Ga", "O", "O", "O", "O", "O", "O", "O", "O", "O", "O", "O", "O", "O", "O", "O", "O", "Ga", "Ga", "P", "P", "O", "O", "O", "O", "Ga", "Ga", "P", "P", "O", "O", "O", "O", "P", "P", "Ga", "Ga", "O", "O", "O", "O", "O", "O", "O", "O", "O", "O", "O", "O", "O", "O", "O", "O", "Ga", "Ga", "P", "P", "O", "O", "O", "O", "Ga", "Ga", "P", "P", "O", "O", "O", "O", "P", "P", "Ga", "Ga", "O", "O", "O", "O", "O", "O", "O", "O", "W", "W", "W", "W", "W", "W", "W", "W", "W", "W", "W", "W", "W", "W", "W", "W", "W", "W", "W", "W", "W", "W", "W", "W", "W", "W", "W", "W", "W", "W", "W", "W", "W", "W", "W", "W", "W", "W", "W", "W", "W", "W", "W", "W", "W", "W", "W", "W", "W", "W", "W", "W", "W", "W", "W", "W", "W", "W", "W", "W", "W", "W", "W", "W", "W", "W", "W", "W", "W", "W", "W", "W"], "positions_angstrom": [[3.423, 12.635, 5.5], [8.268, 12.635, 5.5], [2.491, 5.379, 5.709], [7.336, 5.379, 5.709], [3.351, 7.735, 6.13], [8.196, 7.735, 6.13], [0.711, 1.066, 6.092], [5.556, 1.066, 6.092], [3.597, 4.092, 6.609], [8.442, 4.092, 6.609], [2.58, 11.627, 6.325], [7.425, 11.627, 6.325], [2.189, 10.275, 5.687], [7.034, 10.275, 5.687], [2.703, 2.506, 6.592], [7.548, 2.506, 6.592], [4.74, 13.369, 6.599], [9.585, 13.369, 6.599], [2.809, 6.449, 6.788], [7.654, 6.449, 6.788], [3.576, 11.097, 7.419], [8.421, 11.097, 7.419], [0.46, 3.511, 6.568], [5.305, 3.511, 6.568], [1.225, 2.236, 6.932], [6.07, 2.236, 6.932], [3.256, 9.304, 7.031], [8.101, 9.304, 7.031], [1.346, 12.3, 6.93], [6.191, 12.3, 6.93], [3.885, 5.675, 7.597], [8.73, 5.675, 7.597], [1.622, 6.862, 7.692], [6.467, 6.862, 7.692], [3.688, 13.845, 8.04], [8.532, 13.845, 8.04], [1.105, 1.915, 8.437], [5.95, 1.915, 8.437], [3.729, 8.66, 8.71], [8.574, 8.66, 8.71], [0.649, 10.251, 9.437], [5.494, 10.251, 9.437], [3.189, 3.619, 9.442], [8.034, 3.619, 9.442], [1.326, 6.473, 9.5], [6.171, 6.473, 9.5], [3.752, 13.405, 9.506], [8.597, 13.405, 9.506], [3.016, 12.082, 9.761], [7.861, 12.082, 9.761], [0.376, 4.962, 9.894], [5.221, 4.962, 9.894], [2.193, 2.157, 9.899], [7.038, 2.157, 9.899], [4.608, 9.086, 9.899], [9.453, 9.086, 9.899], [0.376, 13.209, 9.904], [5.221, 13.209, 9.904], [2.951, 6.024, 10.27], [7.816, 6.059, 10.201], [3.777, 4.726, 10.388], [8.604, 4.748, 10.349], [1.326, 11.71, 10.313], [6.176, 11.711, 10.235], [3.145, 0.67, 10.362], [7.995, 0.674, 10.351], [0.629, 7.915, 10.383], [5.468, 7.913, 10.39], [3.662, 9.512, 11.028], [8.581, 9.581, 11.06], [1.329, 2.47, 11.552], [5.998, 2.555, 11.353], [3.739, 4.232, 11.848], [8.48, 4.258, 11.803], [1.365, 11.266, 12.166], [6.224, 10.97, 11.932], [3.221, 12.801, 12.844], [7.882, 12.638, 12.772], [0.614, 5.976, 12.686], [5.572, 5.963, 12.818], [3.729, 8.846, 12.685], [8.578, 8.999, 12.753], [1.046, 1.934, 12.942], [6.141, 2.028, 12.778], [0.402, 0.548, 12.895], [5.11, 0.917, 12.973], [2.731, 7.337, 12.922], [7.602, 7.45, 12.694], [4.397, 4.574, 13.593], [-0.701, 4.702, 13.541], [2.402, 11.587, 13.241], [6.964, 11.498, 13.147], [2.343, 1.797, 13.831], [7.552, 1.549, 13.012], [0.557, 8.498, 13.31], [5.401, 8.479, 13.297], [1.281, 7.135, 13.352], [6.243, 7.198, 13.331], [3.704, 0.354, 14.002], [8.516, 0.189, 13.856], [0.166, 2.924, 13.791], [5.873, 3.202, 13.797], [3.25, 10.34, 13.611], [7.852, 10.347, 13.802], [1.761, 11.893, 14.66], [5.912, 11.849, 14.197], [1.317, 6.81, 14.912], [6.571, 7.021, 14.88], [15.491, 11.886, 16.177], [12.863, 12.676, 16.267], [10.051, 13.411, 16.21], [7.479, 14.153, 16.304], [14.492, 14.888, 16.339], [11.824, 15.718, 16.144], [9.125, 16.472, 16.116], [6.393, 17.19, 16.05], [13.374, 18.063, 16.187], [10.582, 18.791, 16.186], [8.003, 19.368, 16.026], [14.849, 20.249, 16.294], [12.434, 21.188, 16.35], [9.629, 21.899, 16.266], [7.076, 22.556, 16.274], [13.861, 23.43, 16.335], [11.146, 10.37, 16.264], [8.49, 10.98, 16.248], [6.388, 10.31, 18.369], [13.38, 11.088, 18.385], [10.673, 11.859, 18.358], [7.981, 12.601, 18.376], [15.0, 13.399, 18.418], [12.293, 14.177, 18.355], [9.633, 14.944, 18.327], [6.948, 15.742, 18.361], [13.932, 16.482, 18.37], [11.222, 17.236, 18.324], [8.519, 17.992, 18.319], [15.54, 18.765, 18.34], [12.819, 19.538, 18.394], [10.121, 20.304, 18.334], [7.464, 21.084, 18.353], [14.485, 21.878, 18.394], [11.757, 22.642, 18.413], [9.08, 23.404, 18.402], [15.533, 11.854, 20.567], [12.841, 12.623, 20.567], [10.15, 13.393, 20.567], [7.458, 14.163, 20.567], [14.456, 14.933, 20.567], [11.765, 15.703, 20.567], [9.073, 16.472, 20.567], [6.382, 17.242, 20.567], [13.38, 18.012, 20.567], [10.688, 18.782, 20.567], [7.996, 19.552, 20.567], [14.995, 20.322, 20.567], [12.303, 21.091, 20.567], [9.611, 21.861, 20.567], [6.92, 22.631, 20.567], [13.918, 23.401, 20.567], [11.226, 10.314, 20.567], [8.535, 11.084, 20.567], [6.382, 10.314, 22.803], [13.38, 11.084, 22.803], [10.688, 11.853, 22.803], [7.996, 12.623, 22.803], [14.995, 13.393, 22.803], [12.303, 14.163, 22.803], [9.611, 14.933, 22.803], [6.92, 15.703, 22.803], [13.918, 16.472, 22.803], [11.226, 17.242, 22.803], [8.535, 18.012, 22.803], [15.533, 18.782, 22.803], [12.841, 19.552, 22.803], [10.15, 20.322, 22.803], [7.458, 21.091, 22.803], [14.456, 21.861, 22.803], [11.765, 22.631, 22.803], [9.073, 23.401, 22.803]]}, "structure_relaxed_by_DFT": {"cell_angstrom": [[9.69, 0.0, 0.0], [0.0, 13.857, 0.0], [0.0, 0.0, 28.303]], "elements": ["O", "O", "O", "O", "O", "O", "O", "O", "Ga", "Ga", "P", "P", "O", "O", "O", "O", "Ga", "Ga", "P", "P", "O", "O", "O", "O", "P", "P", "Ga", "Ga", "O", "O", "O", "O", "O", "O", "O", "O", "O", "O", "O", "O", "O", "O", "O", "O", "Ga", "Ga", "P", "P", "O", "O", "O", "O", "Ga", "Ga", "P", "P", "O", "O", "O", "O", "P", "P", "Ga", "Ga", "O", "O", "O", "O", "O", "O", "O", "O", "O", "O", "O", "O", "O", "O", "O", "O", "Ga", "Ga", "P", "P", "O", "O", "O", "O", "Ga", "Ga", "P", "P", "O", "O", "O", "O", "P", "P", "Ga", "Ga", "O", "O", "O", "O", "O", "O", "O", "O", "W", "W", "W", "W", "W", "W", "W", "W", "W", "W", "W", "W", "W", "W", "W", "W", "W", "W", "W", "W", "W", "W", "W", "W", "W", "W", "W", "W", "W", "W", "W", "W", "W", "W", "W", "W", "W", "W", "W", "W", "W", "W", "W", "W", "W", "W", "W", "W", "W", "W", "W", "W", "W", "W", "W", "W", "W", "W", "W", "W", "W", "W", "W", "W", "W", "W", "W", "W", "W", "W", "W", "W"], "positions_angstrom": [[3.423, 12.635, 5.5], [8.268, 12.635, 5.5], [2.491, 5.379, 5.709], [7.336, 5.379, 5.709], [3.351, 7.735, 6.13], [8.196, 7.735, 6.13], [0.711, 1.066, 6.092], [5.556, 1.066, 6.092], [3.597, 4.092, 6.609], [8.442, 4.092, 6.609], [2.58, 11.627, 6.325], [7.425, 11.627, 6.325], [2.189, 10.275, 5.687], [7.034, 10.275, 5.687], [2.703, 2.506, 6.592], [7.548, 2.506, 6.592], [4.74, 13.369, 6.599], [9.585, 13.369, 6.599], [2.809, 6.449, 6.788], [7.654, 6.449, 6.788], [3.576, 11.097, 7.419], [8.421, 11.097, 7.419], [0.46, 3.511, 6.568], [5.305, 3.511, 6.568], [1.225, 2.236, 6.932], [6.07, 2.236, 6.932], [3.256, 9.304, 7.031], [8.101, 9.304, 7.031], [1.346, 12.3, 6.93], [6.191, 12.3, 6.93], [3.885, 5.675, 7.597], [8.73, 5.675, 7.597], [1.622, 6.862, 7.692], [6.467, 6.862, 7.692], [3.688, 13.845, 8.04], [8.532, 13.845, 8.04], [1.105, 1.915, 8.437], [5.95, 1.915, 8.437], [3.729, 8.66, 8.71], [8.574, 8.66, 8.71], [0.649, 10.251, 9.437], [5.494, 10.251, 9.437], [3.189, 3.619, 9.442], [8.034, 3.619, 9.442], [1.326, 6.473, 9.5], [6.171, 6.473, 9.5], [3.752, 13.405, 9.506], [8.597, 13.405, 9.506], [3.016, 12.082, 9.761], [7.861, 12.082, 9.761], [0.376, 4.962, 9.894], [5.221, 4.962, 9.894], [2.193, 2.157, 9.899], [7.038, 2.157, 9.899], [4.608, 9.086, 9.899], [9.453, 9.086, 9.899], [0.376, 13.209, 9.904], [5.221, 13.209, 9.904], [2.958, 6.032, 10.242], [7.822, 6.066, 10.176], [3.775, 4.729, 10.387], [8.601, 4.75, 10.349], [1.323, 11.708, 10.328], [6.175, 11.708, 10.255], [3.148, 0.676, 10.349], [7.999, 0.682, 10.336], [0.644, 7.919, 10.359], [5.484, 7.918, 10.37], [3.663, 9.494, 11.03], [8.585, 9.567, 11.062], [1.312, 2.485, 11.516], [5.976, 2.591, 11.31], [3.718, 4.241, 11.84], [8.458, 4.26, 11.79], [1.353, 11.276, 12.161], [6.236, 10.966, 11.935], [3.226, 12.816, 12.797], [7.888, 12.691, 12.678], [0.633, 5.942, 12.65], [5.61, 5.957, 12.754], [3.724, 8.836, 12.705], [8.606, 9.014, 12.784], [1.044, 1.952, 12.917], [6.14, 2.053, 12.735], [0.412, 0.557, 12.86], [5.124, 0.926, 12.909], [2.76, 7.3, 12.9], [7.626, 7.472, 12.652], [4.396, 4.603, 13.59], [-0.764, 4.721, 13.549], [2.411, 11.61, 13.216], [7.005, 11.548, 13.114], [2.352, 1.814, 13.774], [7.561, 1.586, 12.936], [0.612, 8.492, 13.21], [5.419, 8.475, 13.251], [1.294, 7.113, 13.292], [6.265, 7.196, 13.268], [3.718, 0.382, 13.958], [8.516, 0.24, 13.809], [0.159, 2.935, 13.755], [5.869, 3.215, 13.756], [3.261, 10.365, 13.576], [7.93, 10.429, 13.766], [1.754, 11.927, 14.628], [5.973, 11.921, 14.169], [1.288, 6.805, 14.863], [6.589, 7.006, 14.824], [15.491, 11.848, 16.152], [12.861, 12.673, 16.209], [10.079, 13.397, 16.143], [7.47, 14.098, 16.236], [14.492, 14.868, 16.273], [11.802, 15.723, 16.113], [9.124, 16.49, 16.102], [6.403, 17.189, 16.019], [13.366, 18.08, 16.166], [10.668, 18.799, 16.164], [7.994, 19.392, 15.998], [14.873, 20.251, 16.219], [12.41, 21.159, 16.275], [9.624, 21.891, 16.221], [7.011, 22.549, 16.228], [13.869, 23.43, 16.254], [11.151, 10.347, 16.217], [8.487, 10.955, 16.2], [6.384, 10.303, 18.329], [13.382, 11.078, 18.32], [10.674, 11.85, 18.295], [7.982, 12.599, 18.316], [14.997, 13.388, 18.351], [12.286, 14.161, 18.293], [9.621, 14.927, 18.271], [6.936, 15.731, 18.296], [13.932, 16.474, 18.313], [11.229, 17.22, 18.286], [8.536, 17.984, 18.267], [15.551, 18.768, 18.272], [12.818, 19.543, 18.338], [10.126, 20.293, 18.29], [7.457, 21.073, 18.302], [14.471, 21.862, 18.331], [11.756, 22.625, 18.34], [9.065, 23.386, 18.342], [15.534, 11.845, 20.506], [12.843, 12.615, 20.506], [10.151, 13.385, 20.506], [7.46, 14.155, 20.506], [14.458, 14.924, 20.506], [11.766, 15.694, 20.506], [9.075, 16.464, 20.506], [6.383, 17.234, 20.506], [13.381, 18.004, 20.506], [10.69, 18.774, 20.506], [7.998, 19.543, 20.506], [14.996, 20.313, 20.506], [12.304, 21.083, 20.506], [9.613, 21.853, 20.506], [6.921, 22.623, 20.506], [13.92, 23.392, 20.506], [11.228, 10.305, 20.506], [8.536, 11.075, 20.506], [6.383, 10.305, 22.741], [13.381, 11.075, 22.741], [10.69, 11.845, 22.741], [7.998, 12.615, 22.741], [14.996, 13.385, 22.741], [12.305, 14.154, 22.741], [9.613, 14.924, 22.741], [6.921, 15.694, 22.741], [13.92, 16.464, 22.741], [11.228, 17.234, 22.741], [8.536, 18.004, 22.741], [15.534, 18.774, 22.741], [12.843, 19.543, 22.741], [10.151, 20.313, 22.741], [7.46, 21.083, 22.741], [14.458, 21.853, 22.741], [11.766, 22.623, 22.741], [9.075, 23.392, 22.741]]}, "notes_on_the_results": {"warnings": ["The ceramic's top, from which the height is taken, is at its highest O, and 0.50 Å above the bare face's. Of the atoms in its outer 1 Å, 6 of 11 O have risen by 0.11 to 0.68 Å, 4 of 4 Ga have risen by 0.56 to 0.82 Å and 3 of 11 O have sunk by 0.16 to 0.81 Å. The rest have kept their heights within 0.1 Å."]}, "run_times": ["search of a film's placings with PET-MAD (180 atoms): 245 s on 16 vCPUs (AMD EPYC).", "r²SCAN+rVV10 relaxation of a slab, 6 runs (72 to 180 atoms): 66 to 2,372 s each on 16 vCPUs (AMD EPYC, Intel Xeon).", "r²SCAN+rVV10 levels of a slab (180 atoms): 155 s on 16 vCPUs (AMD EPYC)."]}